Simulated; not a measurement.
{"property": "formation energy and charge levels of a defect in a 2D semiconductor or insulator", "host": "monolayer PtSe₂ (1T)", "formula": "PtSe2", "defect": "an interstitial of W inside the layer", "symbol": "W_i", "series": ["Interstitials in monolayer PtSe₂, with what is put in changing", "Monolayers with W as an interstitial, with the host changing"], "method": "Plane-wave PAW DFT in our DFT code, on a free-standing monolayer that repeats only in its plane, with no symmetry and no vibrations. r²SCAN+rVV10 made 132 rough relaxations in a cell of 36 sites at one k-point, from different sites, remade bonds, random moves and net spins, and from the lowest neutral shapes among 120 relaxations in a learned potential. The search had no starts from the learned potential PET-MAD. In 3,051 other cases its starts gave a neutral form over 0.1 eV (4% of a typical gap) below the other first starts' in 1.0%, and such a form of another defect in 2.4%. That test covered only neutral states. r²SCAN+rVV10 relaxed the lowest few at each charge in the main cell of 75 sites at Γ, and HSE06, which has no dispersion here, relaxed the lowest few of those, and each charge's shape at the next. r²SCAN+rVV10 also tried HSE06's lowest. rev-vdW-DF2 relaxed only r²SCAN+rVV10's lowest, or failing that HSE06's. Each of these three functionals has its own lattice, which is held. Forces were brought under 0.025 eV/Å. The charges from −2 to +2 were tried. The screened hybrid is a single point on HSE06's structure. It is r²SCAN with a share of exact exchange that follows the sheet's calculated screening, from 6% at short range to 100% at long range. Spin–orbit coupling is only in the values that name it, which are single points with any moment along the normal. Each listed charge's lowest state in the main cell was tested by our DFT code's search for lower electronic states. A charged cell is corrected to a lone defect by our own form of the dielectric-slab correction (after Komsa and others, Phys. Rev. X 4, 031044), with r²SCAN+rVV10's static polarisabilities and the far atoms' potentials.", "lab_check_and_known_error": "This kind missed its lab check for levels, sites and ionisation energies, and passed it for the type of doping. The levels were measured by tunnelling in Mo and W dichalcogenides on substrates, while these sheets are free, and are themselves uncertain by 0.1 to 0.35 eV. With spin–orbit shifts added, HSE06's one-electron levels missed 21 measured depths by 0.30 eV on average (14% of the gap, against a mark of 10%), mostly by being shallower, and ordered 87% of clearly different pairs rightly. Its charge transition levels missed 12 by 0.29 eV (15%), the screened hybrid's by 0.27 (14%), and both ordered only 55% rightly. HSE06 had the measured type of doping in 24 of 26 cases, and the site, shape or spin in 10 of 14, some of them measured on thicker crystals, and two hosts' ionisation energies missed by 3% on average. Before doubtful measurements were set aside those were 25 of 29, 10 of 15 and, for three hosts, 6%. No formation energy was checked against a measurement. In r²SCAN+rVV10, and mostly in Mo and W dichalcogenides, a cell about twice as large moved formation energies and levels by 0.02 eV on average (under 1% of the mean energy or gap), though a shallow carrier's can move by 0.2. In that functional VASP repeated 49 formation energies to 0.02 eV on average (0.7% of their mean size), and 99 levels to under 0.01 eV (0.3% of the gap). In 59 cases from across this kind, a search with three times the starts found an HSE06 state that was over 0.1 eV lower (4% of a typical gap) at 10 of 195 charges, by up to 0.85 eV, though at none in a Mo or W dichalcogenide.", "definitions": "A defect counts as named while its guests stay near their sites and no other atom leaves its own by most of a bond. Other defects of the same atoms, such as swaps, weren't searched in full. Charge transition levels are thermodynamic, between the lowest shapes and spins found at each charge, and include the weakly screened energy of charging a sheet in vacuum. Of the band gaps, only the screened hybrid's and G₀W₀'s have that energy too, so a level just beyond another method's edge (a negative depth) can be inside a free sheet's gap. The screened hybrid's depths can be a few tenths of an eV too large, as its gap is mostly wider than G₀W₀'s and lacks spin–orbit coupling. A substrate or a dielectric would narrow the gap, and make donors and acceptors shallower. A carrier spreads over the cell if its mean weight on the outer half of the atoms is over 60% of that on all. A charge that is only such a carrier isn't counted, and a method that doesn't hold a charge has no value for its levels. A defect that is positive at mid-gap acts as a donor, and one that is negative as an acceptor, while a neutral one may still be a deep trap. There two charges are given where a level lies within 0.1 eV, and a neutral defect's spread carrier counts as given up. The screening length is 2π times the in-plane polarisability. One-electron levels are Kohn–Sham eigenvalues above that method's valence band, aligned by the far atoms with no charge correction. They're among the ten bands on either side of the last filled one, less those that spread over the cell. Without spin or spin–orbit coupling each holds two electrons. HSE06's solid reservoirs have r²SCAN+rVV10's cells, which are scaled to its own minimum unless they hold layers, chains or molecules. In a limit that is rich in one of the host's elements, the monolayer sets the other's, and no further compound is considered. A method in which the monolayer is unstable against its elements has no such limits. Heights count from the bent sheet, and nearest atoms are in Å from the defect's middle, with z along the normal. Moments are Hirshfeld's. A small v is a vacancy.", "notes": ["HSE06 suits metals poorly, so its formation energies that rest on metallic Pt are less sure, though the levels don't rest on that. In HSE06, r²SCAN+rVV10 and rev-vdW-DF2 that metal has a cohesion of about 4.9, 6.1 and 5.9 eV an atom.", "In HSE06 and r²SCAN+rVV10 neutral W_i is metastable, since the same atoms are lower as another defect, which is described at the end. No barrier between them was calculated, and no other neutral value is of that form.", "W_i(0) is counted, in r²SCAN+rVV10 and the runs that start from it, with another shape. There: One Pt lies 1.86 Å along the normal and 0.74 Å sideways from a site of Pt, with 3 Se at 2.35, 2.39 and 3.02 Å and 1 W at 2.49 Å. From it, that site's other neighbours are 3 Se at 3.35, 4.07 and 4.60 Å. One W lies 0.31 Å along the normal and 0.48 Å sideways from a site of Pt, with 5 Se at 2.40, 2.45, 2.52, 2.57 and 3.19 Å and 3 Pt at 2.49, 3.17 and 3.42 Å. The sheet bends by 0.2 Å across the cell.", "W_i(-1) is counted, in r²SCAN+rVV10 and the runs that start from it, with a net spin of 1 μB and another shape. There: One Pt lies 1.83 Å along the normal and 0.73 Å sideways from a site of Pt, with 3 Se at 2.35, 2.38 and 2.97 Å and 1 W at 2.53 Å. From it, that site's other neighbours are 3 Se at 3.33, 4.05 and 4.61 Å. One W lies 0.37 Å along the normal and 0.51 Å sideways from a site of Pt, with 5 Se at 2.37, 2.42, 2.51, 2.56 and 3.22 Å and 3 Pt at 2.53, 3.15 and 3.41 Å. The sheet bends by 0.2 Å across the cell.", "In HSE06 the level to the charge -2 lies well inside the conduction band, and isn't listed.", "In HSE06 the charge -1 is stable over less than 0.15 eV, which is within the method's error."], "host_values": {"lattice_constants_Å": {"HSE06": [3.692], "r²SCAN+rVV10": [3.684], "rev-vdW-DF2": [3.719]}, "bonds_in_HSE06_Å": {"Pt–Se": [2.5]}, "band_gap_eV": {"HSE06": 1.98, "screened hybrid": 2.47, "r²SCAN+rVV10": 1.57, "rev-vdW-DF2": 1.3, "r²SCAN+rVV10 with spin–orbit coupling": 1.4, "G₀W₀ from r²SCAN, on HSE06's structure": 2.35}, "valence_band_from_the_vacuum_eV": {"HSE06": -6.13, "screened hybrid": -6.44, "r²SCAN+rVV10": -5.95, "rev-vdW-DF2": -5.86, "r²SCAN+rVV10 with spin–orbit coupling": -5.75}, "static_screening_length_in_r²SCAN+rVV10_Å": 45.9, "formation_energy_eV_per_formula_unit": {"HSE06": -1.55, "r²SCAN+rVV10": -1.06, "rev-vdW-DF2": -0.88}}, "formation_energy_when_neutral_eV": {"caution": "Some of these results are doubtful; see the notes after them.", "from bcc W": {"HSE06": 2.68, "r²SCAN+rVV10": 2.74, "rev-vdW-DF2": 2.63}, "notes_on_the_results": {"caution": ["The defect overlaps its images, so this value depends on the cell's size. In r²SCAN+rVV10 it moves by +0.15 eV from Γ to the zone's boundary. At the charge 0, r²SCAN+rVV10 has another shape or spin than HSE06, and rev-vdW-DF2 starts from that. At the charge 0 the same atoms were 0.9 eV lower as another defect, in HSE06, which isn't counted."]}}, "energy_released_as_the_free_neutral_atom_joins_the_sheet_eV": {"HSE06": 4.98, "r²SCAN+rVV10": 5.62, "rev-vdW-DF2": 6.1}, "charge_with_the_Fermi_level_at_mid_gap": {"HSE06": "0", "screened hybrid": "0", "r²SCAN+rVV10": "0", "rev-vdW-DF2": "0"}, "charges_stable_within_the_gap": {"HSE06": [1, 0, -1], "screened hybrid": [1, 0, -1]}, "charge_transition_levels": [{"transition": "(+2/+1)", "from_the_vacuum_eV": {"HSE06": -6.55, "screened hybrid": -6.53, "r²SCAN+rVV10": -6.45, "rev-vdW-DF2": -6.33, "r²SCAN+rVV10 with spin–orbit coupling": -6.45}, "above_the_valence_band_eV": {"HSE06": -0.42, "screened hybrid": -0.08, "r²SCAN+rVV10": -0.5, "rev-vdW-DF2": -0.47, "r²SCAN+rVV10 with spin–orbit coupling": -0.7}, "below_the_conduction_band_eV": {"HSE06": 2.4, "screened hybrid": 2.56, "r²SCAN+rVV10": 2.07, "rev-vdW-DF2": 1.77, "r²SCAN+rVV10 with spin–orbit coupling": 2.1}}, {"transition": "(+1/0)", "caution": "Some of these results are doubtful; see the notes after them.", "from_the_vacuum_eV": {"HSE06": -5.37, "screened hybrid": -5.39, "r²SCAN+rVV10": -5.36, "rev-vdW-DF2": -5.38, "r²SCAN+rVV10 with spin–orbit coupling": -5.33}, "above_the_valence_band_eV": {"HSE06": 0.76, "screened hybrid": 1.05, "r²SCAN+rVV10": 0.59, "rev-vdW-DF2": 0.48, "r²SCAN+rVV10 with spin–orbit coupling": 0.42}, "below_the_conduction_band_eV": {"HSE06": 1.22, "screened hybrid": 1.43, "r²SCAN+rVV10": 0.99, "rev-vdW-DF2": 0.82, "r²SCAN+rVV10 with spin–orbit coupling": 0.97}, "notes_on_the_results": {"caution": ["At the charge 0, r²SCAN+rVV10 has another shape or spin than HSE06, and rev-vdW-DF2 starts from that. At the charge 0 the same atoms were 0.9 eV lower as another defect, in HSE06, which isn't counted."]}}, {"transition": "(0/-1)", "caution": "Some of these results are doubtful; see the notes after them.", "from_the_vacuum_eV": {"HSE06": -4.3, "screened hybrid": -4.36, "r²SCAN+rVV10": -4.34, "rev-vdW-DF2": -4.52, "r²SCAN+rVV10 with spin–orbit coupling": -4.31}, "above_the_valence_band_eV": {"HSE06": 1.84, "screened hybrid": 2.08, "r²SCAN+rVV10": 1.61, "rev-vdW-DF2": 1.35, "r²SCAN+rVV10 with spin–orbit coupling": 1.44}, "below_the_conduction_band_eV": {"HSE06": 0.14, "screened hybrid": 0.39, "r²SCAN+rVV10": -0.04, "rev-vdW-DF2": -0.04, "r²SCAN+rVV10 with spin–orbit coupling": -0.04}, "notes_on_the_results": {"caution": ["At the charge 0, r²SCAN+rVV10 has another shape or spin than HSE06, and rev-vdW-DF2 starts from that. At the charge -1, r²SCAN+rVV10 has another shape or spin than HSE06, and rev-vdW-DF2 starts from that. At the charge 0 the same atoms were 0.9 eV lower as another defect, in HSE06, which isn't counted. At the charge -1 the same atoms were 0.7 eV lower as another defect, in r²SCAN+rVV10's rough search, which isn't counted."]}}], "agreement_of_the_methods": "HSE06, r²SCAN+rVV10 and rev-vdW-DF2 agree on the sign of the formation energy from the elements, and span 0.11 eV, or 4% of the largest. HSE06, screened hybrid, r²SCAN+rVV10 and rev-vdW-DF2 agree on its charge at mid-gap. From the vacuum, the 4 functionals' (+2/+1) levels span 0.22 eV, or 11% of HSE06's gap. From the vacuum, the 4 functionals' (+1/0) levels span 0.03 eV, or 2% of HSE06's gap. From the vacuum, the 4 functionals' (0/-1) levels span 0.22 eV, or 11% of HSE06's gap.", "states": [{"charge": 2, "method": "HSE06", "net_spin_μB": 0, "structure": "One Pt lies 1.79 Å along the normal and 0.65 Å sideways from a site of Pt, with 3 Se at 2.39 (×2) and 2.91 Å and 1 W at 2.47 Å. From it, that site's other neighbours are 3 Se at 3.24 and 4.26 (×2) Å. One W lies 0.33 Å along the normal and 0.56 Å sideways from a site of Pt, with 4 Se at 2.37 (×2), 2.44 and 2.61 Å and 3 Pt at 2.47 and 3.17 (×2) Å.", "Bader_charges_e": ["Pt -0.17", "W +1.54"], "one_electron_levels_in_the_gap_eV": {"HSE06": ["1.20 (×2): empty, 43% on Se, 32% on W, 25% on Pt", "1.61: empty, 52% on Se, 36% on Pt, 12% on W", "1.75: empty, 57% on Se, 32% on Pt, 10% on W", "1.93: empty, 49% on Se, 27% on W, 24% on Pt"], "r²SCAN+rVV10 with spin–orbit coupling": ["0.57 (×2): empty", "0.66 (×2): empty", "0.97 (×2): empty", "1.16 (×2): empty", "1.34 (×4): empty", "1.39 (×2): empty"]}, "charge_correction_eV": 2.99, "nearest_atoms": ["Pt -0.52 -0.30 -1.88", "W 0.52 0.30 0.27", "Se -1.61 -0.93 1.10", "Se 1.92 -1.18 1.49", "Se -0.06 2.25 1.49", "Se 0.14 -2.60 -1.74", "Se -2.18 1.42 -1.74", "Se 1.98 1.14 -1.50", "Pt 1.85 3.17 0.05", "Pt 3.67 0.02 0.05", "Pt -1.74 -3.18 -0.16", "Pt -3.62 0.08 -0.15", "Se -3.62 -2.09 -1.42", "Pt -1.85 3.26 -0.08", "Pt 1.90 -3.23 -0.08", "Se 3.72 2.15 1.38"], "next_states_found": [{"higher_by_eV": {"HSE06": 0.24}, "net_spin_μB": 2, "structure": "One Pt lies 1.80 Å along the normal and 0.47 Å sideways from a site of Pt, with 3 Se at 2.40, 2.42 and 2.63 Å and 1 W at 2.46 Å. From it, that site's other neighbours are 3 Se at 3.45, 4.03 and 4.44 Å. One W lies 0.50 Å along the normal and 0.37 Å sideways from a site of Pt, with 5 Se at 2.38, 2.43, 2.48, 2.61 and 3.28 Å and 3 Pt at 2.46, 3.30 and 3.54 Å. The sheet bends by 0.1 Å across the cell."}]}, {"charge": 1, "method": "HSE06", "net_spin_μB": 1, "structure": "One Pt lies 1.85 Å along the normal and 0.71 Å sideways from a site of Pt, with 3 Se at 2.39 (×2) and 3.00 Å and 1 W at 2.43 Å. From it, that site's other neighbours are 3 Se at 3.35, 4.10 and 4.48 Å. One W lies 0.30 Å along the normal and 0.42 Å sideways from a site of Pt, with 5 Se at 2.40, 2.44, 2.53, 2.55 and 3.24 Å and 3 Pt at 2.43, 3.23 and 3.50 Å. The sheet bends by 0.2 Å across the cell.", "largest_moments_μB": ["W 0.82"], "Bader_charges_e": ["Pt -0.23", "W +1.52"], "one_electron_levels_in_the_gap_eV": {"HSE06": ["0.09: up, filled, 54% on Se, 30% on W, 16% on Pt", "1.37: up, empty, 44% on Se, 31% on Pt, 25% on W", "1.66: up, empty, 48% on Se, 32% on Pt, 20% on W", "0.06: down, filled, 71% on Se, 26% on Pt", "1.50: down, empty, 47% on Se, 32% on Pt, 21% on W", "1.73: down, empty, 49% on Se, 30% on Pt, 21% on W", "1.80: down, empty, 50% on Se, 34% on Pt, 15% on W"], "r²SCAN+rVV10 with spin–orbit coupling": ["0.15: filled", "0.80: empty", "0.90: empty", "0.99: empty", "1.10: empty", "1.17: empty", "1.37: empty"]}, "charge_correction_eV": 0.76, "nearest_atoms": ["Pt -0.51 -0.15 -1.95", "W 0.51 0.15 0.24", "Se -1.68 -0.81 1.12", "Se -2.16 1.57 -1.78", "Se 0.18 -2.42 -1.70", "Se 2.07 -1.06 1.60", "Se 0.11 2.34 1.25", "Se 2.03 1.34 -1.39", "Pt 3.74 0.21 0.08", "Pt 1.96 -3.03 -0.02", "Se -3.58 -1.93 -1.41", "Pt -3.60 0.25 -0.16", "Pt -1.72 -3.02 -0.13", "Pt 1.96 3.45 -0.02", "Pt -1.77 3.42 -0.13"], "next_states_found": [{"higher_by_eV": {"HSE06": 0.12}, "net_spin_μB": 1, "structure": "One Pt lies 2.07 Å along the normal and 0.41 Å sideways from a site of Pt, with 3 Se at 2.32 and 2.56 (×2) Å and 1 W at 2.62 Å. From it, that site's other neighbours are 3 Se at 3.76 (×2) and 4.88 Å. One W lies 0.28 Å along the normal and 0.62 Å sideways from a site of Pt, with 5 Se at 2.39, 2.54 (×2) and 2.57 (×2) Å and 3 Pt at 2.62 and 3.17 (×2) Å. The sheet bends by 0.2 Å across the cell."}, {"higher_by_eV": {"HSE06": 0.45}, "net_spin_μB": 3, "structure": "One Pt lies 1.80 Å along the normal and 0.36 Å sideways from a site of Pt, with 3 Se at 2.42 (×2) and 2.58 Å and 1 W at 2.43 Å. From it, that site's other neighbours are 3 Se at 3.73 and 4.12 (×2) Å. One W lies 0.58 Å along the normal and 0.05 Å sideways from a site of Pt, with 1 Pt at 2.43 Å and 4 Se at 2.43 (×3) and 2.90 Å."}]}, {"charge": 0, "method": "HSE06", "net_spin_μB": 2, "structure": "One Pt lies 1.91 Å along the normal and 0.76 Å sideways from a site of Pt, with 3 Se at 2.39 (×2) and 3.05 Å and 1 W at 2.42 Å. From it, that site's other neighbours are 3 Se at 3.59 and 4.29 (×2) Å. One W lies 0.35 Å along the normal and 0.05 Å sideways from a site of Pt, with 1 Pt at 2.42 Å and 6 Se at 2.45 (×2), 2.49, 2.65 and 3.35 (×2) Å.", "largest_moments_μB": ["W 1.41", "Pt 0.06"], "Bader_charges_e": ["Pt -0.28", "W +1.45"], "one_electron_levels_in_the_gap_eV": {"HSE06": ["0.16: up, filled, 63% on Se, 31% on Pt, 6% on W", "0.36: up, filled, 48% on Se, 36% on W, 16% on Pt", "0.65: up, filled, 41% on Se, 36% on W, 23% on Pt", "1.67: up, empty, 46% on Se, 35% on Pt, 19% on W", "0.24: down, filled, 65% on Se, 33% on Pt", "1.84: down, empty, 53% on Se, 37% on Pt, 10% on W", "1.94: down, empty, 54% on Se, 33% on Pt, 13% on W"], "r²SCAN+rVV10 with spin–orbit coupling": ["0.03 (×2): filled", "0.08 (×2): filled", "0.28: filled", "0.71: filled", "1.15 (×2): empty", "1.25: empty", "1.31: empty"]}, "nearest_atoms": ["Pt -0.35 -0.20 -2.00", "W 0.35 0.20 0.29", "Se 0.33 -2.47 -1.72", "Se -1.98 1.53 -1.72", "Se 0.27 2.41 1.35", "Se 2.22 -0.97 1.35", "Se -1.63 -0.94 1.28", "Se 2.21 1.28 -1.27", "Se -3.39 -1.96 -1.38", "Pt -3.42 0.21 -0.11", "Pt -1.53 -3.07 -0.11", "Pt 4.03 0.17 0.04", "Pt 2.16 3.41 0.03", "Pt -1.57 3.40 -0.08", "Pt 2.16 -3.05 -0.08"], "next_states_found": [{"higher_by_eV": {"HSE06": 0.03}, "net_spin_μB": 2, "structure": "One Pt lies 1.90 Å along the normal and 0.81 Å sideways from a site of Pt, with 2 Se at 2.35 and 2.39 Å and 1 W at 2.49 Å. From it, that site's other neighbours are 4 Se at 3.13, 3.35, 4.06 and 4.65 Å. One W lies 0.23 Å along the normal and 0.51 Å sideways from a site of Pt, with 5 Se at 2.41, 2.47, 2.50, 2.60 and 3.08 Å and 3 Pt at 2.49, 3.16 and 3.39 Å. The sheet bends by 0.2 Å across the cell."}, {"higher_by_eV": {"HSE06": 0.28}, "net_spin_μB": 0, "structure": "One Pt lies 1.83 Å along the normal and 0.66 Å sideways from a site of Pt, with 3 Se at 2.38 (×2) and 2.95 Å and 1 W at 2.44 Å. From it, that site's other neighbours are 3 Se at 3.33, 4.02 and 4.48 Å. One W lies 0.38 Å along the normal and 0.38 Å sideways from a site of Pt, with 5 Se at 2.42 (×2), 2.49, 2.58 and 3.23 Å and 3 Pt at 2.44, 3.30 and 3.50 Å. The sheet bends by 0.2 Å across the cell."}]}, {"charge": -1, "method": "HSE06", "net_spin_μB": 3, "structure": "One Pt lies 1.93 Å along the normal and 0.84 Å sideways from a site of Pt, with 2 Se at 2.37 Å and 1 W at 2.48 Å. From it, that site's other neighbours are 4 Se at 3.16, 3.52 and 4.36 (×2) Å. One W lies 0.33 Å along the normal and 0.13 Å sideways from a site of Pt, with 5 Se at 2.43 (×2), 2.51, 2.62 and 3.37 Å and 1 Pt at 2.48 Å.", "largest_moments_μB": ["W 1.67", "Pt 0.15", "Pt 0.11", "Pt 0.11", "Se 0.10", "Se 0.10", "Pt 0.07"], "Bader_charges_e": ["Pt -0.34", "W +1.38"], "one_electron_levels_in_the_gap_eV": {"HSE06": ["0.18: up, filled, 68% on Se, 31% on Pt", "0.22: up, filled, 60% on Se, 35% on Pt, 5% on W", "0.55: up, filled, 44% on Se, 40% on W, 16% on Pt", "0.92: up, filled, 39% on Se, 37% on W, 24% on Pt", "1.28: up, filled, 44% on Se, 33% on Pt, 23% on W", "0.21: down, filled, 68% on Se, 32% on Pt", "0.31: down, filled, 60% on Se, 37% on Pt"], "r²SCAN+rVV10 with spin–orbit coupling": ["0.10 (×2): filled", "0.16 (×2): filled", "0.46: filled", "0.92: filled", "1.02: filled", "1.21: empty", "1.25: empty", "1.33: empty"]}, "charge_correction_eV": 0.75, "nearest_atoms": ["Pt -0.42 -0.24 -2.02", "W 0.42 0.24 0.26", "Se -1.99 1.52 -1.75", "Se 0.32 -2.48 -1.74", "Se 0.29 2.40 1.36", "Se 2.23 -0.95 1.37", "Se -1.59 -0.92 1.23", "Se 2.25 1.30 -1.30", "Se -3.39 -1.95 -1.39", "Pt -3.42 0.21 -0.13", "Pt -1.53 -3.06 -0.13", "Pt 4.04 0.18 0.04", "Pt 2.17 3.41 0.03", "Pt 2.16 -3.04 -0.10", "Pt -1.56 3.39 -0.10"], "next_states_found": [{"higher_by_eV": {"HSE06": 0.07}, "net_spin_μB": 3, "structure": "One Pt lies 1.89 Å along the normal and 0.78 Å sideways from a site of Pt, with 3 Se at 2.35, 2.38 and 3.06 Å and 1 W at 2.52 Å. From it, that site's other neighbours are 3 Se at 3.37, 4.06 and 4.63 Å. One W lies 0.29 Å along the normal and 0.51 Å sideways from a site of Pt, with 5 Se at 2.37, 2.47, 2.52, 2.60 and 3.11 Å and 3 Pt at 2.52, 3.13 and 3.37 Å. The sheet bends by 0.2 Å across the cell."}, {"higher_by_eV": {"HSE06": 0.14}, "net_spin_μB": 1, "structure": "One Pt lies 1.87 Å along the normal and 0.80 Å sideways from a site of Pt, with 2 Se at 2.35 and 2.38 Å and 1 W at 2.54 Å. From it, that site's other neighbours are 4 Se at 3.10, 3.32, 4.04 and 4.66 Å. One W lies 0.29 Å along the normal and 0.55 Å sideways from a site of Pt, with 5 Se at 2.37, 2.43, 2.50, 2.59 and 3.13 Å and 3 Pt at 2.54, 3.14 and 3.37 Å. The sheet bends by 0.2 Å across the cell."}]}], "lowest_neutral_shapes_of_the_search": [{"method": "r²SCAN+rVV10, roughly, in the small cell", "above_the_lowest_eV": 0.0, "net_spin_μB": 2, "structure": "One Pt lies 1.86 Å along the normal and 0.72 Å sideways from a site of Pt, with 3 Se at 2.35, 2.39 and 2.98 Å and 1 W at 2.49 Å. From it, that site's other neighbours are 3 Se at 3.38, 4.08 and 4.58 Å. One W lies 0.33 Å along the normal and 0.48 Å sideways from a site of Pt, with 5 Se at 2.39, 2.45, 2.52, 2.57 and 3.20 Å and 3 Pt at 2.49, 3.19 and 3.43 Å."}, {"method": "r²SCAN+rVV10, roughly, in the small cell", "above_the_lowest_eV": 0.04, "net_spin_μB": 2, "structure": "One Pt lies 1.83 Å along the normal and 0.62 Å sideways from a site of Pt, with 3 Se at 2.38 (×2) and 2.82 Å and 1 W at 2.49 Å. From it, that site's other neighbours are 3 Se at 3.39, 4.28 and 4.33 Å. One W lies 0.44 Å along the normal and 0.34 Å sideways from a site of Pt, with 4 Se at 2.40 (×2), 2.52 and 2.54 Å and 3 Pt at 2.49, 3.40 and 3.42 Å."}, {"method": "r²SCAN+rVV10, roughly, in the small cell", "above_the_lowest_eV": 0.05, "net_spin_μB": 2, "structure": "One Pt lies 1.88 Å along the normal and 0.67 Å sideways from a site of Pt, with 3 Se at 2.38 (×2) and 2.91 Å and 1 W at 2.41 Å. From it, that site's other neighbours are 3 Se at 3.64 and 4.24 (×2) Å. One W lies 0.42 Å along the normal and 0.05 Å sideways from a site of Pt, with 1 Pt at 2.41 Å and 6 Se at 2.43 (×2), 2.46, 2.70 and 3.38 (×2) Å."}, {"method": "r²SCAN+rVV10, roughly, in the small cell", "above_the_lowest_eV": 0.17, "net_spin_μB": 0, "structure": "One Pt lies 2.00 Å along the normal and 0.41 Å sideways from a site of Pt, with 3 Se at 2.31 and 2.58 (×2) Å and 1 W at 2.51 Å. From it, that site's other neighbours are 3 Se at 3.70 (×2) and 4.80 Å. One W lies 0.24 Å along the normal and 0.62 Å sideways from a site of Pt, with 5 Se at 2.41, 2.55 (×2) and 2.58 (×2) Å and 3 Pt at 2.51 and 3.17 (×2) Å. The sheet bends by 0.2 Å across the cell."}], "the_same_neutral_atoms_as_another_defect": {"lower_by_eV": {"HSE06": 0.9, "r²SCAN+rVV10": 1.08}, "method": "HSE06", "net_spin_μB": 0, "structure": "One Se lies 1.92 Å outwards from a site of Se, with 1 W at 2.22 Å. From it, that site's other neighbours are 3 Pt at 3.92 Å. One W lies 0.30 Å inwards from a site of Se, with 4 Se at 2.22 and 3.11 (×3) Å and 3 Pt at 2.44 Å."}, "run_times": ["r²SCAN+rVV10 single point in our DFT code (36 atoms): 16 s on 4 vCPUs (AMD EPYC).", "r²SCAN+rVV10 rough relaxations of the search, up to eight in turn, in our DFT code, 27 runs (37 atoms): 60 to 1,879 s each on 4 vCPUs (AMD EPYC 9755).", "relaxations with a learned potential, and not DFT (37 atoms): 12 s on one shared H100.", "r²SCAN+rVV10 single point in our DFT code, 7 runs (75 to 76 atoms): 33 to 215 s each on 16 vCPUs (AMD EPYC, AMD EPYC 9755, Intel Xeon 6975P-C).", "r²SCAN+rVV10 relaxation in our DFT code, 24 runs (76 atoms): 120 to 672 s each on 16 vCPUs (AMD EPYC 9755, Intel Xeon 6975P-C).", "HSE06 single point in our DFT code (75 atoms): 15 s on one H200.", "HSE06 relaxation in our DFT code, 22 runs (76 atoms): 14 to 34 s each on one H100.", "r²SCAN+rVV10 search for a lower electronic state in our DFT code, 8 runs (76 atoms): 383 to 1,440 s each on 16 vCPUs (AMD EPYC 9755).", "HSE06 search for a lower electronic state in our DFT code, 10 runs (76 atoms): 28 to 152 s each on one H100.", "screened hybrid single point in our DFT code (75 atoms): 23 s on one H200.", "screened hybrid single point with a search for a lower electronic state in our DFT code, 5 runs (76 atoms): 43 to 105 s each on one H100.", "rev-vdW-DF2 single point in our DFT code (75 atoms): 21 s on 16 vCPUs (AMD EPYC).", "rev-vdW-DF2 relaxation with a search for a lower electronic state in our DFT code, 5 runs (76 atoms): 72 to 240 s each on 16 vCPUs (AMD EPYC 9755).", "r²SCAN+rVV10 spin–orbit single point in our DFT code (75 atoms): 12 s on one H100.", "r²SCAN+rVV10 spin–orbit single point with a search for a lower electronic state in our DFT code, 5 runs (76 atoms): 26 to 41 s each on one H100."]}